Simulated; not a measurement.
{"formula": "ZnV2O6", "space_group": "Amm2", "property": "relaxed structure and formation energy", "method": {"name": "r²SCAN", "program": "dft", "known_error": "On oxides and halides in our tests, it missed measured formation enthalpies by 0.07 eV per atom and volumes by 1% on average. Its competing phases and elements may have used any of our builds. Put on one zero, their energies agreed within 0.13 meV per atom in nine of ten, but about one magnetic run in fifty ended in another state."}, "notes": ["A learned potential took the relaxation's first steps, and DFT finished it. No distortion of lower symmetry was looked for, except any that an order of spins or orbitals brings, so the crystal may be unstable against one.", "The hull is built from a list of measured and predicted phases of these elements, in the same method. Most of those were relaxed by a learned potential and then loosely by DFT, which in a few left the potential's cell as it was.", "In our tests the cohesive energies of 22 transition metals missed by 0.4 eV per atom on average, and a compound carries its elements' errors in proportion.", "A label such as V1 counts that element's sites, in the structure's order.", "The formation energy is relative to hcp Zn, bcc V and O₂ molecules.", "The gap in r²SCAN is typically 20 to 30% too narrow, by our tests."], "structure": {"cell": {"a": 5.144, "b": 5.38, "c": 9.646}, "sites": [["Zn", "2a", 0, 0, 0], ["V", "2a", 0, 0, 0.3695], ["V", "2b", 0.5, 0, 0.4938], ["O", "2a", 0, 0, 0.1995], ["O", "2b", 0.5, 0, 0.6566], ["O", "8f", 0.2426, 0.2236, 0.4341]], "relaxed_in": "r²SCAN", "before_relaxation": {"source": "a calculated one from the Alexandria database", "space_group": "Amm2", "cell": {"a": 5.238, "b": 5.464, "c": 9.873}, "sites": [["Zn", "2a", 0, 0, 0], ["V", "2a", 0, 0, 0.3677], ["V", "2b", 0.5, 0, 0.4912], ["O", "2a", 0, 0, 0.1978], ["O", "2b", 0.5, 0, 0.6541], ["O", "8f", 0.2421, 0.2237, 0.4325]]}}, "values": {"formation_energy_eV_per_atom": -2.253, "energy_above_hull_meV_per_atom": 82, "cohesive_energy_eV_per_atom": 5.35, "band_gap_eV": 1.94, "gap_is_direct": false, "least_direct_gap_eV": 1.96, "density_g_per_cm3": 3.28, "volume_Å3_per_atom": 14.83, "magnetic_order": "none", "dimensions_of_bonding": 3, "is_polar": true, "nearest_neighbours_Å": {"V–O": 1.57, "Zn–O": 1.92}, "neighbours": {"Zn": "5 O (1 at 1.92 and 4 at 2.04 Å) [ZnO₅ square pyramid]", "V1": "5 O (1 at 1.64 and 4 at 1.84 Å) [VO₅ square pyramid]", "V2": "5 O (1 at 1.57 and 4 at 1.88 Å) [VO₅ square pyramid]", "O1": "1 V at 1.64 Å and 1 Zn at 1.92 Å (V–O–Zn 180°)", "O2": "1 V at 1.57 Å", "O3": "2 V at 1.84 and 1.88 Å and 1 Zn at 2.04 Å"}, "shortest_distances_of_other_pairs_Å": {"V–V": 2.84, "Zn–V": 2.97}, "lowest_mixture_of_other_formulas": [{"formula": "Zn2V2O7", "space_group": "C2/c", "share_of_atoms": 0.611, "formation_energy_eV_per_atom": -2.244, "structure_is_from": "the Materials Project"}, {"formula": "V2O5", "space_group": "P4/n", "share_of_atoms": 0.389, "formation_energy_eV_per_atom": -2.478, "structure_is_from": "our own calculations"}], "energy_above_that_mixture_meV_per_atom": 82}, "measured": ["Measured on ZnV2O6 (C2/m): band gap 2.09 eV (powder, diffuse reflectance).", "Measured on ZnV2O6 (C2): density 4350 kg/m³.", "Measured on ZnV2O6 (C2): density 4.38 g/cm³ (single crystal, X-ray density).", "Measured on ZnV2O6 (C2/m): smallest direct gap 2.6 eV (powder, diffuse reflectance).", "Measured on V2ZnO6 (C2): volume 11.07 Å³/atom (diffraction)."], "notes_on_the_results": {"notes": ["Through its 5 O, Zn shares edges with 2 V, and corners with 5 V. Through its 5 O, V1 shares edges with 2 Zn and 2 V, and a corner with 1 Zn. Through its 5 O, V2 shares edges with 2 V, and corners with 4 Zn.", "Another structure of this formula, one from the Materials Project in space group C2/m, lies 77 meV per atom below the crystal. That structure has a formation energy of −2.330 eV per atom and 11.1 Å³ per atom, and is listed with 9 atoms in its primitive cell. On its own mesh of k-points, that structure's gap is 2.7 eV in r²SCAN.", "The V₂O₅ in the mixture lies 12 meV per atom below a measured form, which is in space group Pmmn (COD 2020756).", "No moments survive from a start with parallel spins.", "The band gap is indirect, from the zone-boundary point k = (0, 0, 1) to Γ. The least direct gap lies at Γ. Here k is in the reciprocal axes of the conventional cell."]}, "run_times": {"relaxation_and_ground_state": ["The learned potential PET-OMat, first guess at the structure, which DFT may not use (9 atoms): 9 s on 4 vCPUs (Intel Xeon).", "r²SCAN single point, 2 runs (9 atoms): 9 s (72 k-points, spin-polarised) and 13 s (300 k-points) on 4 vCPUs (AMD EPYC).", "r²SCAN relaxation (9 atoms, 72 k-points, 7 steps): 14 s on 4 vCPUs (AMD EPYC).", "r²SCAN single point with band energies, 2 runs (9 atoms, 72 k-points): 9 s (bands at 9 k-points) and 19 s (bands at 100 k-points) on 4 vCPUs (AMD EPYC).", "Together these used 4.9 vCPU-minutes."]}}